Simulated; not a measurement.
{"formula": "Fr3P2Cl9", "space_group": "P-3m1", "property": "spin–orbit splittings at the band edges", "method": {"name": "r²SCAN with spin–orbit coupling", "program": "dft", "known_error": "In our tests on 11 semiconductors with no atom heavier than tellurium, r²SCAN's split-off energies were typically 5% under the measured ones (in Carrier and Wei, arXiv:cond-mat/0403409), while its gaps are usually too narrow, and its spin splittings have had only one test against measurement (Sakano et al., arXiv:1205.3005)."}, "notes": ["The bands, and so the gap, were made self-consistent with spin–orbit coupling, with no atom moved.", "The crystal has an inversion, which with time reversal keeps every level twofold, so no band's spins are split.", "Coordinates of k are in the reciprocal axes of the conventional cell.", "The remaining notes are on the crystal's structure and ground state.", "Nearly all the compounds of Fr from which the hull is built are copies of like elements' compounds, so a missing competing phase is likelier than usual.", "The gap of a halide in r²SCAN+rVV10 is typically 25 to 35% too narrow, by our tests."], "values": {"r²SCAN_gap_without_the_coupling_eV": 2.29, "r²SCAN_gap_with_the_coupling_eV": 2.29, "valence_top_at": "Γ", "conduction_bottom_at": "near k = (0, 0.24, 0.36)", "valence_spin_splitting_meV": 0, "valence_spin_splitting_coefficient_α_eV_Å": 0, "conduction_spin_splitting_meV": 0, "conduction_spin_splitting_coefficient_α_eV_Å": 0}, "structure": {"cell": {"a": 7.374, "c": 8.892}, "sites": [["Fr", "1a", 0, 0, 0], ["Fr", "2d", "1/3", "2/3", 0.3158], ["P", "2d", "1/3", "2/3", 0.8121], ["Cl", "3e", 0.5, 0, 0], ["Cl", "6i", 0.1872, 0.8128, 0.6766]], "relaxed_in": "r²SCAN+rVV10", "starting_structure": "a guess, made by putting other elements into another crystal's structure, with its cell estimated from like compounds, by learned potentials and a fit to DFT's volumes"}, "ground_state": {"method": "r²SCAN+rVV10", "program": "dft", "energy_above_hull_meV_per_atom": 0, "magnetic_order": "none"}, "notes_on_the_results": {"notes": ["Without the coupling, neither edge is a threefold level that lies clear of the other bands, so no split-off energy is given."]}, "run_times": {"this_property": ["r²SCAN single point, 2 runs (14 atoms): 15 s (3×3×3 k-mesh) and 18 s (5×5×5 k-mesh) on 4 vCPUs (Intel Xeon).", "r²SCAN single point with band energies, 3 runs (14 atoms, 3×3×3 k-mesh): from 23 s (bands at 11 k-points) to 35 s (bands at 27 k-points) on 4 vCPUs (Intel Xeon), summing to 87 s.", "r²SCAN+SOC single point with band energies (14 atoms, 3×3×3 k-mesh, with a search for the band edges over many further k-points): 6.4 min on 16 vCPUs (Intel Xeon).", "Together these used 1.8 vCPU-hours."]}}